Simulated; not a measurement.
{"formula": "BaP3", "space_group": "P2_1/c", "property": "infrared spectrum", "method": {"name": "r²SCAN+rVV10, from the harmonic vibrations at Γ and the Born charges, with the response to a field in r²SCAN", "program": "dft", "known_error": "In our tests of r²SCAN on 200 measured infrared and Raman lines of 41 crystals, half of the frequencies were within 1.6% and nine in ten within 7%, soft ones worst, but no intensity was compared with a measurement."}, "notes": ["By symmetry, the optical modes are 12Ag + 12Bg, seen in Raman spectra alone; and 11Au + 10Bu, seen in infrared spectra alone.", "Only a few kinds of bond are examined in naming a mode's motion, so it may also stretch others.", "The lines are at their harmonic, transverse frequencies. Stability away from Γ wasn't calculated. Intensities are areas, averaged over directions and for a mole of the formula as it's written. A relative one has the largest as 100, and is null where symmetry forbids the line. Brackets give the direction of the field that is absorbed. Only the main shares of the kinetic energy are given.", "The remaining notes are on the crystal's structure and ground state.", "A real form can lie above another if it is made at high pressure or temperature. DFT can also misrank two forms, as r²SCAN puts rutile above anatase, and hcp Co above bcc.", "The gap in r²SCAN+rVV10 is typically 20 to 30% too narrow, by our tests."], "caution": "Some of these results are doubtful; see the notes after them.", "structure": {"cell": {"a": 6.502, "b": 7.759, "c": 8.19, "beta": 104.81}, "sites": [["Ba", "4e", 0.1894, 0.1133, 0.3027], ["P", "4e", 0.1964, 0.7281, 0.5423], ["P", "4e", 0.3098, 0.5396, 0.1865], ["P", "4e", 0.4609, 0.6311, 0.4443]], "relaxed_in": "r²SCAN+rVV10", "starting_structure": "a calculated one from the Materials Project"}, "values": {"infrared_active_lines": 21, "strongest_line_cm-1": 106, "its_intensity_km_per_mol": 112, "total_intensity_km_per_mol": 586, "highest_polar_longitudinal_frequency_cm-1": 441, "lines": [{"frequency_cm-1": 57, "symmetry": "Ag", "relative_intensity": null, "raman_active": true, "kinetic_energy": "Ba 74%, P 26%"}, {"frequency_cm-1": 62, "symmetry": "Ag", "relative_intensity": null, "raman_active": true, "kinetic_energy": "Ba 94%"}, {"frequency_cm-1": 64, "symmetry": "Bg", "relative_intensity": null, "raman_active": true, "kinetic_energy": "Ba 83%, P 17%"}, {"frequency_cm-1": 68, "symmetry": "Ag", "relative_intensity": null, "raman_active": true, "kinetic_energy": "Ba 95%"}, {"frequency_cm-1": 71, "symmetry": "Au (∥ b)", "relative_intensity": 0, "raman_active": false, "kinetic_energy": "Ba 87%"}, {"frequency_cm-1": 74, "symmetry": "Au (∥ b)", "relative_intensity": 6, "raman_active": false, "kinetic_energy": "Ba 96%"}, {"frequency_cm-1": 76, "symmetry": "Bg", "relative_intensity": null, "raman_active": true, "kinetic_energy": "Ba 96%"}, {"frequency_cm-1": 78, "symmetry": "Bu (⊥ b)", "relative_intensity": 4, "raman_active": false, "kinetic_energy": "Ba 97%"}, {"frequency_cm-1": 83, "symmetry": "Bg", "relative_intensity": null, "raman_active": true, "kinetic_energy": "Ba 94%"}, {"frequency_cm-1": 91, "symmetry": "Au (∥ b)", "relative_intensity": 69, "raman_active": false, "kinetic_energy": "P 64%, Ba 36%"}, {"frequency_cm-1": 106, "symmetry": "Bu (⊥ b)", "relative_intensity": 100, "raman_active": false, "kinetic_energy": "P 65%, Ba 35%"}, {"frequency_cm-1": 120, "symmetry": "Ag", "relative_intensity": null, "raman_active": true, "kinetic_energy": "P 81%, Ba 19%"}, {"frequency_cm-1": 123, "symmetry": "Bu (⊥ b)", "relative_intensity": 35, "raman_active": false, "kinetic_energy": "P 90%"}, {"frequency_cm-1": 124, "symmetry": "Au (∥ b)", "relative_intensity": 0, "raman_active": false, "kinetic_energy": "P 100%"}, {"frequency_cm-1": 128, "symmetry": "Bu (⊥ b)", "relative_intensity": 95, "raman_active": false, "kinetic_energy": "P 72%, Ba 28%"}, {"frequency_cm-1": 128, "symmetry": "Bg", "relative_intensity": null, "raman_active": true, "kinetic_energy": "P 91%"}, {"frequency_cm-1": 150, "symmetry": "Au (∥ b)", "relative_intensity": 26, "raman_active": false, "kinetic_energy": "P 89%"}, {"frequency_cm-1": 160, "symmetry": "Bg", "relative_intensity": null, "raman_active": true, "kinetic_energy": "P 99%"}, {"frequency_cm-1": 161, "symmetry": "Au (∥ b)", "relative_intensity": 15, "raman_active": false, "kinetic_energy": "P 97%"}, {"frequency_cm-1": 163, "symmetry": "Ag", "relative_intensity": null, "raman_active": true, "kinetic_energy": "P 97%"}, {"frequency_cm-1": 171, "symmetry": "Ag", "relative_intensity": null, "raman_active": true, "kinetic_energy": "P 92%"}, {"frequency_cm-1": 174, "symmetry": "Bu (⊥ b)", "relative_intensity": 27, "raman_active": false, "kinetic_energy": "P 96%"}, {"frequency_cm-1": 180, "symmetry": "Bg", "relative_intensity": null, "raman_active": true, "kinetic_energy": "P 90%"}, {"frequency_cm-1": 191, "symmetry": "Bg", "relative_intensity": null, "raman_active": true, "kinetic_energy": "P 98%"}, {"frequency_cm-1": 202, "symmetry": "Bu (⊥ b)", "relative_intensity": 74, "raman_active": false, "kinetic_energy": "P 93%"}, {"frequency_cm-1": 203, "symmetry": "Ag", "relative_intensity": null, "raman_active": true, "kinetic_energy": "P 94%"}, {"frequency_cm-1": 206, "symmetry": "Au (∥ b)", "relative_intensity": 4, "raman_active": false, "kinetic_energy": "P 95%"}, {"frequency_cm-1": 217, "symmetry": "Ag", "relative_intensity": null, "raman_active": true, "kinetic_energy": "P 99%"}, {"frequency_cm-1": 225, "symmetry": "Bu (⊥ b)", "relative_intensity": 8, "raman_active": false, "kinetic_energy": "P 100%"}, {"frequency_cm-1": 227, "symmetry": "Bg", "relative_intensity": null, "raman_active": true, "kinetic_energy": "P 95%"}, {"frequency_cm-1": 234, "symmetry": "Au (∥ b)", "relative_intensity": 3, "raman_active": false, "kinetic_energy": "P 98%"}, {"frequency_cm-1": 407, "symmetry": "Bu (⊥ b)", "relative_intensity": 12, "raman_active": false, "kinetic_energy": "P 100%", "motion": "stretches P–P"}, {"frequency_cm-1": 414, "symmetry": "Ag", "relative_intensity": null, "raman_active": true, "kinetic_energy": "P 100%", "motion": "stretches P–P"}, {"frequency_cm-1": 417, "symmetry": "Au (∥ b)", "relative_intensity": 21, "raman_active": false, "kinetic_energy": "P 100%", "motion": "stretches P–P"}, {"frequency_cm-1": 419, "symmetry": "Bg", "relative_intensity": null, "raman_active": true, "kinetic_energy": "P 100%", "motion": "stretches P–P"}, {"frequency_cm-1": 423, "symmetry": "Ag", "relative_intensity": null, "raman_active": true, "kinetic_energy": "P 100%", "motion": "stretches P–P"}, {"frequency_cm-1": 425, "symmetry": "Bg", "relative_intensity": null, "raman_active": true, "kinetic_energy": "P 100%", "motion": "stretches P–P"}, {"frequency_cm-1": 429, "symmetry": "Au (∥ b)", "relative_intensity": 6, "raman_active": false, "kinetic_energy": "P 100%", "motion": "stretches P–P"}, {"frequency_cm-1": 435, "symmetry": "Au (∥ b)", "relative_intensity": 0, "raman_active": false, "kinetic_energy": "P 100%", "motion": "stretches P–P"}, {"frequency_cm-1": 438, "symmetry": "Bu (⊥ b)", "relative_intensity": 15, "raman_active": false, "kinetic_energy": "P 100%", "motion": "stretches P–P"}, {"frequency_cm-1": 441, "symmetry": "Bu (⊥ b)", "relative_intensity": 3, "raman_active": false, "kinetic_energy": "P 100%", "motion": "stretches P–P"}, {"frequency_cm-1": 442, "symmetry": "Ag", "relative_intensity": null, "raman_active": true, "kinetic_energy": "P 100%", "motion": "stretches P–P"}, {"frequency_cm-1": 446, "symmetry": "Bg", "relative_intensity": null, "raman_active": true, "kinetic_energy": "P 100%", "motion": "stretches P–P"}, {"frequency_cm-1": 459, "symmetry": "Ag", "relative_intensity": null, "raman_active": true, "kinetic_energy": "P 100%", "motion": "stretches P–P"}, {"frequency_cm-1": 462, "symmetry": "Bg", "relative_intensity": null, "raman_active": true, "kinetic_energy": "P 100%", "motion": "stretches P–P"}]}, "ground_state": {"method": "r²SCAN+rVV10", "program": "dft", "energy_above_hull_meV_per_atom": 12, "magnetic_order": "none"}, "notes_on_the_results": {"notes": ["The second strongest line, at 128 cm⁻¹, is 95% as strong as the strongest, so a small error could make them change places.", "The Born charges, as means over directions and each element's atoms, are 2.95 for Ba and −0.98 for P. A line's dipole needn't follow from the mean Born charges, since their principal values run from 2.33 to 3.46 for Ba and from −1.75 to 0.22 for P.", "The remaining notes are on the crystal's structure and ground state.", "The crystal lies 12 meV per atom above another structure of this formula, one from the Materials Project in space group C2/m."]}, "run_times": {"this_property": ["r²SCAN+rVV10 finite-difference Γ-point phonons with their ground state (16 atoms, 36 k-points): 92 s on 16 vCPUs (AMD EPYC).", "r²SCAN DFPT permittivity and Born charges with their ground state (16 atoms, 36 k-points, further k-points of its own for the field's response): 29 s on 16 vCPUs (AMD EPYC).", "Together these used 32 vCPU-minutes."]}}